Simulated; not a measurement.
{"formula": "CaNiGeN", "space_group": "P4/nmm", "property": "Bader charges", "method": {"name": "r²SCAN, with Bader's analysis of the density", "program": "our DFT code", "known_error": "In our tests on over 100 crystals, our DFT code's and VASP's mean charges of an element differed by 0.01 e in the median, and by about 0.3 e at most, in perchlorates, where our DFT code's match a calculation with all the electrons."}, "notes": ["A Bader charge is not an oxidation state: in a salt it's usually smaller, and in an alloy it also counts how the atoms share the space.", "Our own script averages the atoms' charges, and gives any maximum of the density on a bond between two like atoms of a non-metal or metalloid to those atoms.", "Electrons between the atoms, as in an electride, count as an atom's unless the density has a maximum there."], "values": {"mean_charges_e": {"Ca": 1.49, "Ni": -0.18, "Ge": 0.45, "N": -1.75}, "mean_basin_volumes_Å3": {"Ca": 12.4, "Ni": 13.6, "Ge": 15.9, "N": 17.0}}, "structure": {"origin_choice": 2, "cell": {"a": 3.614, "c": 9.007}, "sites": [["Ca", "2c", 0.25, 0.25, 0.3708], ["Ni", "2a", 0.75, 0.25, 0], ["Ge", "2c", 0.25, 0.25, 0.8351], ["N", "2c", 0.25, 0.25, 0.6342]], "relaxed_in": "r²SCAN", "starting_structure": "a calculated one, made by putting other elements into a structure from the Materials Project or the Crystallography Open Database and relaxing it with the learned potential PET-OMat"}, "ground_state": {"method": "r²SCAN", "program": "our DFT code", "energy_above_hull_meV_per_atom": 0, "magnetic_order": "none"}, "run_times": {"this_property": ["Our DFT code, r²SCAN single point with Bader charges (8 atoms, 726 k-points): 21 s on 4 vCPUs (AMD EPYC)."]}}